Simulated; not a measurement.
{"formula": "IrSi3", "space_group": "P6_3mc", "property": "sound speeds, the Debye temperature, and rough estimates of the thermal conductivity", "method": {"name": "Christoffel's equation for sound, starting from the crystal as relaxed in RPBE", "program": "dft", "in_general": "The elastic constants, from strained cells in the ground state's own method, give the speeds and the Debye temperature. Cahill's model gives the conductivity of a glass, and Slack's formula a rough one for the crystal, with no scattering calculated and the anharmonicity guessed from Poisson's ratio. In our test on 51 measured crystals, with r²SCAN's elastic constants, Slack's was typically off by a factor of 2.6, either way. The ground state's own program gives the stresses. Our own scripts fit the elastic constants to them, and apply the published formulas."}, "caution": "Some of these results are doubtful; see the notes after them.", "values": {"longitudinal_sound_speed_of_a_polycrystal_in_km/s": null, "shear_sound_speed_of_a_polycrystal_in_km/s": null, "Debye_mean_of_the_sound_speeds_in_km/s": null, "highest_sound_speed_in_any_direction_in_km/s": null, "lowest_sound_speed_in_any_direction_in_km/s": null, "acoustic_impedance_of_a_polycrystal_in_MRayl": null, "Debye_temperature_from_the_elastic_constants_in_K": null, "least_lattice_thermal_conductivity_at_300_K_by_Cahill's_model_in_W/(m_K)": null, "lattice_thermal_conductivity_at_300_K_by_Slack's_formula_in_W/(m_K)": null}, "structure": {"cell": {"a": 4.801, "c": 6.46}, "sites": [["Ir", "2b", "1/3", "2/3", 0], ["Si", "6c", 0.167, 0.833, 0.3245]], "relaxed_in": "RPBE", "starting_structure": "a calculated one from the Materials Project"}, "notes_on_the_results": {"notes": ["Sound, from the elastic constants by the DFT code's RPBE: there are no speeds to give.", "Stiffness: a strain of about 2% moves atoms by up to 0.41 Å, too far for the stresses to be taken as linear in it, so there are no reliable elastic constants. The crystal is very soft along that motion, or unstable. Atoms of the site Si move furthest, one of them roughly along [011], under the strain ε₁ = −0.5%, ε₂ = −1.5%, ε₄ = −1.5%, ε₅ = +2.6%, ε₆ = −1.7% (x along a and y in the plane of a and b).", "A linear fit to the stresses all the same gives, in GPa, C₁₁ = 19.8, C₁₂ = 302, C₁₃ = 60.2, C₃₃ = 158, C₄₄ = 0.9 (atoms relaxed under strains of about 2%, x along a and y in the plane of a and b). By those the crystal would be mechanically unstable. These numbers may be far off, and don't count as results."]}, "run_times": {"this_calculation": ["RPBE relaxation in a fixed cell for the elastic constants, 4 runs (8 atoms, 2,156 k-points): from 10 s (5 steps) to 3.9 min (22 steps) on 16 vCPUs (AMD EPYC), summing to 6.3 min."]}}